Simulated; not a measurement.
{"subject": "Diffusion of one Os adatom on monolayer MoSe₂", "series": ["Adatoms on monolayer MoSe₂, in which the adatom changes", "Os adatoms on free-standing monolayers, in which the monolayer changes"], "substrate": "The cell has Mo₁₆Se₃₂ and one adatom, in 13.22 × 13.22 Å at 60°, and is 18.8 Å high. The sheet is free-standing, with no atom held, and its unstrained r²SCAN+rVV10 lattice constant is 3.304 Å. The clean slab was relaxed in each semilocal method, also from one random shake, which found nothing lower by over 0.02 eV.", "method": {"r²SCAN+rVV10": "Plane-wave PAW in the DFT code, with a cutoff of 570 eV (the middle of a smooth one), 2 × 2 k-points centred on Γ, Gaussian smearing of 0.01 eV extrapolated to zero, and a dipole correction. Spin is collinear, with a free moment. Each site and saddle is converged to 0.03 eV/Å on DFT's own forces, and each saddle's DFT curvature along its path is negative or nearly zero, unless a doubt says otherwise. Forces had an SCF tolerance of 1e-6 eV an atom, which is looser than the default. Each energy had the default, and the program's search for lower electronic states.", "rev-vdW-DF2": "Converged in the same way at its own lattice constant (-0.0%), with a cutoff of 420 eV. r²SCAN+rVV10's points didn't give its barriers, so it had a search of its own, from those paths.", "PBEsol": "Converged in the same way at its own lattice constant (-1.1%), with a cutoff of 420 eV. r²SCAN+rVV10's points didn't give its barriers, so it had a search of its own, from those paths.", "HSE06+D3(BJ)": "Single points on r²SCAN+rVV10's structures, at 420 eV, with the search for lower electronic states. D3 has its published weights, under which its coefficients can jump along a path, so the barriers are HSE06's without it. Only each route's highest saddle was repeated.", "search": "The learned potential PET-MAD-S v1.6.0 and then PET-OMat-S v1.0.0, corrected to this case's 34 r²SCAN+rVV10 points, proposed the structures. From 7 unlike places it found 3 sites and traced 3 paths between sites. Exchange with the surface's atoms isn't covered. Every energy here is DFT's, but which sites a saddle joins, and the stability of each point in other directions, rest on that corrected potential.", "left_out": "The energies have no zero-point or thermal part, and no spin–orbit coupling. The cell is neutral, and the surface has no defects but those named."}, "known_errors": ["Against 87 measured barriers on flat faces, mostly of metals, r²SCAN+rVV10's median error is 26% (0.08 eV), more often too high than too low, which misses our mark of 20%. Between cases that share an adatom or a substrate and differ by over 0.1 eV, it has the right order in 169 of 186 pairs, with a mean error of 47% of the mean difference. The measurements have errors too, and those of different laboratories sometimes differ severalfold. Only 9 of them aren't on metals (Ge(001), Si(001), TiO2(110), graphene), and there the median error is 31% (0.09 eV), or 26% in PBEsol.", "Against 26 measured adsorption energies of metal atoms, nearly all on metals, r²SCAN+rVV10's median error is 26% (0.53 eV; always guessing the measured median gives 15%), and it binds too strongly in 21. That misses our mark of 10%.", "A harder search from other starts, begun on another potential, was made for 10 random cases of this sort. It changed 1 of 8 barriers by over 0.03 eV (+0.03 eV), and 1 more had a value in only one of the searches. Rearranged structures are only met by chance, and it met one over 0.1 eV below the usual search's lowest in none of those cases. In one its lowest site was 0.4 eV (15%) higher.", "In 5 random cases on sheets, a wider cell changed barriers by a mean of 0.01 eV (2% of their mean size) and at most 0.02 eV, and adsorption energies by a mean of 0.03 eV (1% of their mean size) and at most 0.08 eV. In 1 case the larger cell gave no barrier."], "meanings": "An adsorption energy is from the clean slab and the free atom, and is negative where the atom binds. A barrier for hopping is the highest saddle on the lowest route that was found from the adatom's lowest site to a copy of it, less that site's energy. A structure counts as rearranged, and not as a site, if an atom of the slab has left its place, or if the adatom lies over 2 Å below where it would touch the slab from above (by covalent radii).", "doubts": ["Some of these results are doubtful; see the notes after them."], "energies_eV": {"barrier for hopping, in the easiest direction": {"r²SCAN+rVV10": 1.237, "rev-vdW-DF2": 1.477, "HSE06": 1.093}, "adsorption energy": {"r²SCAN+rVV10": -2.495, "rev-vdW-DF2": -2.709, "PBEsol": -3.343, "HSE06+D3(BJ)": -2.475}, "adsorption energy in the rearranged structure": {"r²SCAN+rVV10": -4.012}}, "not_found": ["PBEsol has no barrier for hopping in the easiest direction, as the paths that were tried lead down into a rearranged structure."], "agreement_between_methods": ["The barrier for hopping spans 0.384 eV among these 3 methods, or 30% of their mean size.", "The adsorption energy spans 0.868 eV among these 4 methods, or 32% of their mean size.", "They agree on the sign of each energy that more than one of them gives."], "rates_per_second": {"about": "At 25, 100, 250 and 400 °C, for crossing one copy of that saddle from the site that its barrier counts from, by transition-state theory with no tunnelling or recrossing. Every method takes r²SCAN+rVV10's prefactors, which treat the adatom alone, on a held slab, as a quantum harmonic oscillator. The prefactors haven't been checked against measurements, and an error of 0.1 eV in a barrier changes a rate 49-fold at 25 °C and 5.6-fold at 400 °C.", "hopping, in the easiest direction": {"prefactor": "2.0e13, 1.9e13, 1.9e13, 1.9e13 (from vibrations of 4.3, 4.3 and 4.3 THz at the site, and 1.7 and 2.4 THz across the saddle)", "r²SCAN+rVV10": "2.4e-8, 3.8e-4, 2.3e1, 1.0e4", "rev-vdW-DF2": "2.1e-12, 2.2e-7, 1.1e-1, 1.7e2", "HSE06": "6.6e-6, 3.3e-2, 5.6e2, 1.2e5", "fastest_over_slowest": "3.1e6, 1.5e5, 5.0e3, 7.5e2"}}, "routes_in_r²SCAN+rVV10": {"barrier for hopping, in the easiest direction": "Routes of this height span the whole plane. On the corrected potential one of them has 2 moves, of 2.0 and 2.0 Å, and advances by (-3.3, 0.0) Å."}, "sites_and_saddles_in_r²SCAN+rVV10": {"lowest site": {"place": "the site above Mo", "nearest_neighbours_A": "3 Se at 2.33, 1 Mo at 2.69", "height_over_the_clean_slab's_outermost_atom_A": 1.11, "most_displaced_atom_of_the_slab": "Se, by 0.26 Å", "adatom's_Bader_charge_e": 0.13, "adatom's_Hirshfeld_moment_muB": 1.18, "cell's_moment_muB": 2.0, "highest_filled_and_lowest_empty_level_at_the_sampled_k_points_from_the_vacuum_eV": {"r²SCAN+rVV10": [-5.09, -4.18], "HSE06+D3(BJ)": [-5.25, -3.82]}, "atoms_around_the_adatom_A": "Os 0.00 0.00 0.00; Se 1.84 1.06 -0.96; Se -1.84 1.06 -0.96; Se 0.00 -2.12 -0.96; Mo 0.00 0.00 -2.69; Se 0.00 3.83 -1.10; Se 3.32 -1.92 -1.10; Se -3.32 -1.92 -1.11"}, "saddle of the hop": {"energy_over_the_lowest_site_eV": 1.237, "place": "0.4 Å from a hexagon's centre", "nearest_neighbours_A": "2 Se at 2.52, 1 Se at 2.92", "height_over_the_clean_slab's_outermost_atom_A": 1.84, "most_displaced_atom_of_the_slab": "Se, by 0.04 Å", "adatom's_Bader_charge_e": 0.14, "adatom's_Hirshfeld_moment_muB": 3.12, "cell's_moment_muB": 4.0, "highest_filled_and_lowest_empty_level_at_the_sampled_k_points_from_the_vacuum_eV": {"r²SCAN+rVV10": [-4.86, -4.08], "HSE06+D3(BJ)": [-4.83, -3.77]}, "adatom's_rough_share_of_the_motion_along_the_path": 0.93, "atoms_around_the_adatom_A": "Os 0.00 0.00 0.00; Se 1.26 -1.18 -1.83; Se -0.39 1.68 -1.83; Se -1.97 -1.14 -1.82; Mo 1.30 0.75 -3.49; Se 2.95 1.70 -1.83; Mo -0.36 -2.12 -3.51; Mo -2.02 0.75 -3.51"}, "other site 1": {"energy_over_the_lowest_site_eV": 1.163, "place": "a hexagon's centre", "nearest_neighbours_A": "3 Se at 2.55", "height_over_the_clean_slab's_outermost_atom_A": 1.73, "most_displaced_atom_of_the_slab": "Se, by 0.03 Å", "adatom's_Bader_charge_e": 0.16, "adatom's_Hirshfeld_moment_muB": 2.97, "cell's_moment_muB": 4.0, "highest_filled_and_lowest_empty_level_at_the_sampled_k_points_from_the_vacuum_eV": {"r²SCAN+rVV10": [-4.92, -4.06]}, "atoms_around_the_adatom_A": "Os 0.00 0.00 0.00; Se 0.00 1.90 -1.70; Se 1.65 -0.96 -1.70; Se -1.65 -0.95 -1.70; Mo 1.66 0.95 -3.38; Mo -1.66 0.96 -3.38; Mo 0.00 -1.92 -3.38; Se 3.31 1.91 -1.72; Se -3.31 1.91 -1.72; Se 0.00 -3.82 -1.72"}, "rearranged structure": {"energy_over_the_lowest_site_eV": -1.517, "nearest_neighbours_A": "1 Se at 2.23, 3 Mo at 2.50", "height_over_the_clean_slab's_outermost_atom_A": -0.33, "most_displaced_atom_of_the_slab": "Se, by 1.91 Å, with its neighbours 1 Os at 2.23 Å", "adatom's_Bader_charge_e": -0.08, "adatom's_Hirshfeld_moment_muB": 0.88, "cell's_moment_muB": 2.0, "highest_filled_and_lowest_empty_level_at_the_sampled_k_points_from_the_vacuum_eV": {"r²SCAN+rVV10": [-5.26, -4.65]}, "atoms_around_the_adatom_A": "Os 0.00 0.00 0.00; Se 0.00 0.00 2.23; Mo 1.81 -1.04 -1.37; Mo -1.81 -1.04 -1.37; Mo 0.00 2.09 -1.37; Se 0.00 0.00 -2.83; Se -1.67 2.89 0.31; Se 1.67 2.89 0.31; Se -3.34 0.00 0.31; Se -1.67 -2.89 0.31; Se 3.34 0.00 0.31; Se 1.67 -2.89 0.31; Mo -3.29 1.90 -1.36; Mo 3.29 1.90 -1.36; Mo 0.00 -3.80 -1.36"}}, "in_the_other_searches": {"rev-vdW-DF2": {"lowest site": {"place": "the site above Mo", "nearest_neighbours_A": "3 Se at 2.34, 1 Mo at 2.71", "size_of_the_adatom's_moment_muB": 1.09}, "saddle of the easiest hop": {"place": "0.5 Å from a hexagon's centre", "nearest_neighbours_A": "2 Se at 2.45, 1 Se at 2.92", "size_of_the_adatom's_moment_muB": 2.79}}, "PBEsol": {"lowest site": {"place": "the site above Mo", "nearest_neighbours_A": "3 Se at 2.32, 1 Mo at 2.70", "size_of_the_adatom's_moment_muB": 1.1}}}, "clean_surface": {"band_edges_on_a_Γ_centred_3x3_mesh_from_the_vacuum_eV": {"r²SCAN+rVV10": [-5.58, -4.01], "HSE06+D3(BJ)": [-5.72, -3.81]}, "the_same_at_the_k_points_of_the_adatom's_runs,_which_can_miss_the_edges": {"r²SCAN+rVV10": [-5.69, -3.86], "HSE06+D3(BJ)": [-5.86, -3.64]}}, "free_atom": {"moment_muB": {"r²SCAN+rVV10": 4.0, "rev-vdW-DF2": 4.0, "PBEsol": 4.0, "HSE06+D3(BJ)": 4.0}}, "notes_on_the_results": {"doubts": ["The search met a structure in which the atom has gone beneath the surface, or displaced or reacted with its atoms, and which is 1.52 eV lower in r²SCAN+rVV10, 1.57 eV lower in rev-vdW-DF2 and 1.27 eV lower in PBEsol. So any barriers are those of a metastable adatom, and the barrier to that structure, which wasn't calculated, may be lower.", "In r²SCAN+rVV10, rev-vdW-DF2 and HSE06+D3(BJ) the spin differs between a site and its saddle. The barrier assumes that it changes freely, and a crossing of the two states elsewhere on the path could lie higher."]}, "run_times": ["r²SCAN+rVV10 scan of a sheet's lattice constant in the DFT code (3 atoms): 17 s on 8 vCPUs (AMD EPYC).", "r²SCAN+rVV10 relaxation of a clean slab (48 atoms): 177 s on 16 vCPUs (AMD EPYC).", "search for sites and paths on the learned potential PET-MAD-S v1.6.0 (49 atoms): 106 s on 8 vCPUs (AMD EPYC).", "r²SCAN+rVV10 single points that steer the search in the DFT code, 8 runs (49 atoms): 16 to 31 s each on one H100.", "search for sites and paths on the learned potential PET-OMat-S v1.0.0, corrected to the DFT points so far, 10 runs (49 atoms): 66 to 237 s each on 8 vCPUs (AMD EPYC, Intel Xeon).", "r²SCAN+rVV10 points that settle a minimum, and its search for lower states, in the DFT code, 3 runs (49 atoms): 33 to 100 s each on one H100.", "r²SCAN+rVV10 points that settle a saddle, and its search for lower states, in the DFT code (49 atoms): 67 s on one H100.", "r²SCAN+rVV10 single point of a clean slab, with the search for lower states, in the DFT code (48 atoms): 445 s on 16 vCPUs (Intel Xeon 6975P-C).", "r²SCAN+rVV10 states of a free atom in the DFT code (1 atoms): 363 s on 8 vCPUs (AMD EPYC).", "r²SCAN+rVV10 single point of a clean slab, for its band edges, in the DFT code (48 atoms): 9 s on one H200.", "r²SCAN+rVV10 single points for the adatom's vibrations in the DFT code, 2 runs (49 atoms): 27 to 29 s each on one H100.", "rev-vdW-DF2 scan of a sheet's lattice constant in the DFT code (3 atoms): 22 s on 8 vCPUs (AMD EPYC).", "rev-vdW-DF2 relaxation of a clean slab, 2 runs (48 atoms): 13 to 74 s each on 16 vCPUs (AMD EPYC).", "rev-vdW-DF2 single point of a clean slab, with the search for lower states, in the DFT code (48 atoms): 49 s on 16 vCPUs (AMD EPYC).", "rev-vdW-DF2 states of a free atom in the DFT code (1 atoms): 43 s on 8 vCPUs (AMD EPYC).", "rev-vdW-DF2 points that settle a minimum, and its search for lower states, in the DFT code, 3 runs (49 atoms): 28 to 36 s each on one H100.", "rev-vdW-DF2 points that settle a saddle, and its search for lower states, in the DFT code (49 atoms): 72 s on one H100.", "rev-vdW-DF2 single points that steer the search in the DFT code, 3 runs (49 atoms): 10 to 17 s each on one H100.", "PBEsol scan of a sheet's lattice constant in the DFT code (3 atoms): 14 s on 8 vCPUs (AMD EPYC).", "PBEsol relaxation of a clean slab, 2 runs (48 atoms): 9 to 67 s each on 16 vCPUs (AMD EPYC).", "PBEsol single point of a clean slab, with the search for lower states, in the DFT code (48 atoms): 39 s on 16 vCPUs (AMD EPYC).", "PBEsol states of a free atom in the DFT code (1 atoms): 23 s on 8 vCPUs (AMD EPYC).", "PBEsol points that settle a minimum, and its search for lower states, in the DFT code, 2 runs (49 atoms): 26 s each on one H100.", "PBEsol points that settle a saddle, and its search for lower states, in the DFT code (49 atoms): 43 s on one H100.", "PBEsol single points that steer the search in the DFT code (49 atoms): 15 s on one H100.", "HSE06+D3(BJ) single point of a clean slab, with the search for lower states, in the DFT code (48 atoms): 41 s on one H200.", "HSE06+D3(BJ) states of a free atom in the DFT code (1 atoms): 183 s on 8 vCPUs (Intel Xeon).", "HSE06+D3(BJ) single point of a clean slab, for its band edges, in the DFT code (48 atoms): 15 s on one H200.", "HSE06+D3(BJ) single points, with the search for lower states, in the DFT code (49 atoms): 141 s on one H100."]}